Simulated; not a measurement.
{"formula": "Ti2NbNi", "space_group": "P4/mmm", "property": "optical response and colour of a metal", "method": {"name": "r²SCAN", "program": "dft", "known_error": "In our tests on 21 metals, its reflectance near 633 nm missed the measured one by 4 percentage points in the median, but by 19 to 28 in copper, TiN and AuAl₂, and in an earlier test by 38 in VN."}, "notes": ["The spectrum is that of independent particles, without local fields or spin–orbit coupling. The free electrons' damping isn't calculated, but taken as 0.1 eV. The transitions between bands are smeared by 0.1 eV, and their lifetimes, which would smooth peaks and dips, are left out.", "A reflectance is a flat surface's at normal incidence, and the colour is that of its mirror reflection in daylight. They and ε are means over polarisations. The film is free-standing and has that mean ε, and the sunlight is AM1.5G. The sphere is far smaller than the wavelength, and a value for a range is a mean over photon energy. The dip is the lowest clear local minimum from 390 to 750 nm, and its place is only rough.", "The lowest plasmon is taken as the first energy at which ε₁ rises through zero with an ε₂ under 2, or under 5 if that zero is sharp. The strongest peak of energy loss can lie far higher. Over 8 eV ε₁ often grazes zero, so the plasmon can be many eV wide, and another zero could have counted. Its energy hasn't been tested against measurement."], "values": {"unscreened_plasma_energy_of_free_electrons_eV": 5.09, "least_unscreened_plasma_energy_over_polarisations_eV": 3.47, "polarisation_of_plasmon_and_onset": "across c", "lowest_plasmon_eV": 12.36, "interband_onset_eV": null, "reflectance_percent": {"450 nm": 52, "550 nm": 56, "633 nm": 63, "650 nm": 64}, "permittivity_at_633_nm": {"ε1": -6.4, "ε2": 20}, "dip_in_reflectance": {"wavelength_nm": 470, "reflectance_percent": 52}, "interband_ε2": {"0.5 eV": 92, "0.75 eV": 71, "1 eV": 56, "1.25 eV": 38, "1.5 eV": 27, "2 eV": 20, "3 eV": 21, "5 eV": 11}, "plasmonic_quality_−ε1/ε2_at_633_nm": 0.31, "colour_CIELAB": {"L*": 80, "a*": 3, "b*": 5, "C*": 6}, "sunlight_absorbed_by_an_opaque_piece_percent": 34, "daylight_through_a_10_nm_film_percent": 23, "width_of_hyperbolic_range_eV": 0.0, "absorption_of_a_small_sphere_in_water_um2_per_um3": {"400 to 700 nm": 13, "700 to 1350 nm": 3.7}, "mean_interband_ε2_from_800_to_2500_nm": 55}, "structure": {"cell": {"a": 3.097, "c": 6.394}, "sites": [["Ti", "2g", 0, 0, 0.2693], ["Nb", "1c", 0.5, 0.5, 0], ["Ni", "1d", 0.5, 0.5, 0.5]], "relaxed_in": "r²SCAN", "starting_structure": "a calculated one from the Alexandria database"}, "ground_state": {"method": "r²SCAN", "program": "dft", "energy_above_hull_meV_per_atom": 58, "magnetic_order": "none"}, "notes_on_the_results": {"notes": ["The free electrons' plasma energy is 5.09 eV (5.7 across c and 3.5 along c). The plasmon is given for light polarised across c, where the crystal conducts best. That polarisation's ε₁ first rises through zero at 2.70 eV, but with an ε₂ of 16 that is too damped to count as a plasmon. The lowest zero that is sharp, or has little loss, is the plasmon at 12.36 eV.", "For light polarised across c, the ε₂ of the transitions between bands is already over 1 at 0.3 eV, the lowest energy that is looked at, so no onset is given. A clear window, in which it stays under 1 just above the plasmon, is looked for only where the plasmon lies under 5 eV.", "At 633 nm, by axis, ε is −12 + 18i across c and 4.9 + 25i along c. Depending on the polarisation, it reflects 68% across c and 54% along c, a contrast of 13 points by the unrounded values.", "The absorption of a small sphere of it in water has no strong, clear peak between 0.5 and 5 eV, but rises to 47 μm² per μm³ by 5 eV. The sphere's plasmon needs ε₁ near −3.5 and a small ε₂.", "From 1.40 eV to 2.70 eV, ε₁ is negative for one polarisation and positive for another. But to count as hyperbolic it has to be larger in size than ε₂ in both, and no such range is 0.05 eV wide. Within that stretch it comes nearest at 2.24 eV, where ε is −5.8 + 15i across c and 5.9 + 25i along c."]}, "run_times": {"this_property": ["r²SCAN single point with independent-particle optics (4 atoms, 968 k-points, 484-point k-mesh for the optics, 70 bands, k·p interpolation between the k-points): 36 s on 4 vCPUs (AMD EPYC)."]}}